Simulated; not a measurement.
{"film": "amorphous La₂O₃", "guest": "Na", "charge": "+1", "method": "Plane-wave PAW DFT in our DFT code, at Γ, in fixed periodic cells with one added atom of the guest. Many starts were proposed by a learned potential, and r²SCAN found every structure here, with a cutoff of 330 eV, coarse grids and a held total spin. Energies are single points at those structures, with a free spin and the program's search for lower electronic states, in r²SCAN, r²SCAN+rVV10 and PBEsol at 570 eV, and in HSE06 and DD-PBE0 at 510 eV. (The cutoffs are smooth, and the program's warnings quote their upper ends, 10% higher.) Another method may prefer another site, spin or path than r²SCAN's. DD-PBE0 is PBE0 with 1/ε∞ of exact exchange, here 0.24. A full shell with a wide gap was tested for a magnetic state only in r²SCAN. There is no spin–orbit coupling, and no thermal or zero-point term. A cell's highest filled and lowest empty Kohn–Sham levels are given where they lie at the guest, shifted for its images, which can put them outside the gap.", "cells": "The film is modelled by 6 periodic cells, with no surface, which were chosen from 9 for a low energy and a wide gap. First the learned potential PET-MAD-S 1.6 quenched them from the melt at a median rate of about 400 K/ps, with springs to keep hot anions from pairing. r²SCAN, in an earlier build of our DFT code, then aged each by keeping whichever of over 100 local disturbances lowered it, and r²SCAN+rVV10 relaxed it to zero stress. This record uses 2 of them. Cell 2 is left out, as its film partly crystallised during the searches.", "check_against_measurements": "This film and charge haven't been checked. In the method's main check, which it missed, singly charged ions' barriers in SiO₂ and As₂Se₃ were about a quarter too low. Six looser comparisons were from 56% too low to 31% too high, and four disputed or doubtful measurements were missed by factors of 2 to 9.", "known_errors": "Cells' barriers scatter by a median 21% of their mean. A missed chain leaves a barrier too high, and a missed site too low. Searched twice as hard from another seed, 11 barriers under 2.8 eV moved by a mean of 7% (37% at worst). Higher ones are usually too high: 11 moved by a mean of 12% (39% at worst), mostly downwards. The RPA, at r²SCAN's structures, differed from 113 full shells' barriers by a mean of 4%, and VASP's r²SCAN from 14 barriers by 1%. In cells four times as large, 9 barriers at charge +1 moved by a mean of 1.4%, and 3 other saddles weren't found again. Real films have rarer and deeper traps, and other defects, than a few small cells do.", "film_alone": {"atoms_in_a_cell": {"La": 42, "O": 63}, "density_g_per_cm3": 6.2, "r²SCAN_permittivity_at_Γ_as_a_median_of_three_cells": {"static": 26.45, "optical": 4.24}, "gap_at_Γ_eV": {"r²SCAN": 3.77, "r²SCAN+rVV10": 3.68, "PBEsol": 3.3, "HSE06": 4.79, "DD-PBE0": 5.44}}, "definitions": "A cell's barrier is the highest top on the lowest chain of hops found that takes the guest from its lowest site to a site at least 10 Å away, and counts from the lowest site. The search, in r²SCAN, pulled the guest from the low sites in many directions, ran elastic bands between some of them, converged the saddles that mattered, and relaxed to both sides of each. The other methods were run only at the first site and r²SCAN's one or two highest tops, so they can miss their own highest. It's that atom's own barrier, with no field and no other defect. The charge is the whole cell's, and the barrier has no correction for its images. The film's strain energy is that of its atoms as they stand, with the guest taken away, over the untouched film. Its lasting change compares the last site with the first, each emptied and relaxed. Two of the film's atoms count as bonded up to 0.33 Å over their covalent radii's sum, unless both are Si, Ge, B or P and they share two or more N, O or C neighbours. A bond is listed as broken or made only if their distance also changes by over 0.5 Å, and a metal's contacts with metals, Si or Ge aren't listed.", "this_charge's_mean_energy_over_the_stablest_at_mid-gap_eV": {"r²SCAN": 0.0, "HSE06": 0.0}, "methods_spread_percent_of_r²SCAN's": 8, "methods_agree_on_the_cells'_order": true, "by_cell": {"cell 1": {"search": "5 paths that a learned potential proposed, 154 pulls and 6 bands met 101 sites and 34 converged saddles, in 13,100 force calls, of which the last 4,731 gained little or nothing.", "r²SCAN": {"lowest_site": {"film's_bonds_changed": {"broken": {"La–O": 21}, "made": {"La–O": 23}}, "neighbours_Å": "O 2.40, O 2.42, O 2.43, O 2.46, La 3.06", "guest's_Bader_charge_e": 0.86, "cell's_moment_μB": 0, "film's_strain_energy_eV": 0.02, "atoms_within_3.6_Å_of_the_guest_xyz": "O -1.79 0.20 -1.58; O -1.15 1.17 1.78; O 1.92 0.33 -1.46; O -1.01 -1.82 1.31; O 2.14 1.07 1.74; La 0.52 -0.37 3.00; La 0.32 1.91 -2.52; O 1.82 -1.98 1.77; La -2.69 -1.77 -0.34; La 3.23 -0.82 0.30; O -0.78 -2.96 -1.51; La -2.54 2.31 0.20; La 0.53 -3.53 0.35"}, "highest_top": {"distance_from_the_lowest_site_Å": 3.2, "film's_bonds_changed_since_then": {"broken": {"La–O": 27}, "made": {"La–O": 26}}, "neighbours_Å": "O 2.04, O 2.10, O 2.20, O 2.68, La 2.92", "guest's_Bader_charge_e": 0.84, "cell's_moment_μB": 0, "film's_strain_energy_eV": 2.83, "atoms_within_3.6_Å_of_the_guest_xyz": "O -1.38 1.32 -0.71; O 1.90 -0.90 -0.04; O -1.24 -0.58 1.72; O 1.57 2.17 0.06; La 0.71 -2.42 1.47; O -1.05 -2.76 -0.32; La 2.31 0.86 -1.68; La -2.15 1.58 1.48; O 1.48 -0.61 3.10; La -3.10 -1.74 0.16"}, "hops": [{"top_eV": 0.7, "neighbours_at_the_top_Å": "O 2.35, O 2.37, O 2.43, O 2.46, La 3.04", "next_site_eV": 0.4, "neighbours_there_Å": "O 2.39, O 2.39, O 2.42, O 2.42, La 3.08", "guest_moves_Å": 0.1, "film's_largest_move_Å": 2.1}, {"top_eV": 2.94, "neighbours_at_the_top_Å": "O 2.05, O 2.08, O 2.28, La 2.67, O 2.79, La 2.81", "next_site_eV": 1.78, "neighbours_there_Å": "O 2.25, O 2.26, O 2.34, O 2.41, O 2.52, La 2.80, La 2.88, La 2.98", "guest_moves_Å": 4.2, "film's_largest_move_Å": 1.6, "lesser_sites_passed": 1}, {"neighbours_at_the_top_Å": "O 2.04, O 2.10, O 2.20, O 2.68, La 2.92", "next_site_eV": 2.15, "neighbours_there_Å": "O 2.23, O 2.33, O 2.43, O 2.49, O 2.51, O 2.79, La 3.05", "guest_moves_Å": 4.3, "film's_largest_move_Å": 2.9, "lesser_sites_passed": 5}, {"top_eV": 2.79, "neighbours_at_the_top_Å": "O 2.17, O 2.19, O 2.30, O 2.77, La 2.93", "next_site_eV": 1.31, "neighbours_there_Å": "O 2.23, O 2.35, O 2.41, O 2.46, O 2.47, La 2.83, La 2.96, La 3.10", "guest_moves_Å": 3.2, "film's_largest_move_Å": 2.7, "lesser_sites_passed": 2}, {"top_eV": 2.4, "neighbours_at_the_top_Å": "O 2.20, O 2.26, O 2.28, O 2.37, O 2.38, La 2.70, La 2.77, La 3.05", "next_site_eV": 2.14, "neighbours_there_Å": "O 2.21, O 2.31, O 2.31, O 2.39, O 2.39, La 2.71, La 2.77, La 3.07", "guest_moves_Å": 2.4, "film's_largest_move_Å": 2.1, "lesser_sites_passed": 5}, {"top_eV": 2.71, "neighbours_at_the_top_Å": "O 2.08, O 2.17, O 2.29, O 2.37, La 2.65, La 2.78, La 2.88", "next_site_eV": 1.41, "neighbours_there_Å": "O 2.23, O 2.27, O 2.27, O 2.34, O 2.64, La 2.93, La 3.01", "guest_moves_Å": 6.2, "film's_largest_move_Å": 0.6, "lesser_sites_passed": 1}], "film's_bonds_changed_at_the_end": {"broken": {"La–O": 24}, "made": {"La–O": 23}}, "lasting_change_in_the_film_eV": 0.94}}, "cell 3": {"search": "90 pulls and 5 bands met 55 sites and 10 converged saddles, in 6,330 force calls, of which the last 3,660 gained little or nothing.", "r²SCAN": {"lowest_site": {"film's_bonds_changed": "none", "neighbours_Å": "O 2.21, O 2.33, O 2.34, O 2.87", "guest's_Bader_charge_e": 0.85, "cell's_moment_μB": 0, "film's_strain_energy_eV": 0.79}, "highest_top": {"distance_from_the_lowest_site_Å": 6.8, "film's_bonds_changed_since_then": {"broken": {"La–O": 3}, "made": {"La–O": 2}}, "neighbours_Å": "O 2.09, O 2.34, O 2.34, La 2.77", "guest's_Bader_charge_e": 0.86, "cell's_moment_μB": 0, "film's_strain_energy_eV": 2.3, "atoms_within_3.6_Å_of_the_guest_xyz": "O 0.18 -0.21 -2.07; O 1.68 -1.62 0.19; O -0.86 0.58 2.10; La 0.78 -1.16 2.39; O 1.94 1.12 2.14; O -2.95 0.45 -0.88; La -2.03 2.25 0.76; O -0.56 -2.86 1.45; O -1.02 2.91 -1.30; La 0.51 1.90 -2.72; La -1.94 -0.84 -2.72; La 1.78 -1.74 -2.49"}, "hops": [{"top_eV": 1.0, "neighbours_at_the_top_Å": "O 2.24, O 2.33, O 2.74, O 2.76, La 2.81, La 2.94", "next_site_eV": 0.79, "neighbours_there_Å": "O 2.26, O 2.34, O 2.40, O 2.50, La 3.00, La 3.05", "guest_moves_Å": 2.8, "film's_largest_move_Å": 0.4}, {"top_eV": 1.97, "neighbours_at_the_top_Å": "O 2.09, O 2.11, O 2.65, O 2.71, La 2.79, La 2.86, La 2.99", "next_site_eV": 0.03, "neighbours_there_Å": "O 2.25, O 2.31, O 2.37, O 2.38, La 3.08", "guest_moves_Å": 5.0, "film's_largest_move_Å": 0.6, "lesser_sites_passed": 1}, {"top_eV": 2.04, "neighbours_at_the_top_Å": "O 2.09, O 2.34, O 2.34, La 2.77", "next_site_eV": 1.21, "neighbours_there_Å": "O 2.30, O 2.32, O 2.33, O 2.33, O 2.42, La 2.93, La 2.97", "guest_moves_Å": 5.6, "film's_largest_move_Å": 1.2, "lesser_sites_passed": 1}, {"top_eV": 1.61, "neighbours_at_the_top_Å": "O 2.27, O 2.32, O 2.35, O 2.49, O 2.74, La 2.78, La 2.84, La 2.99", "next_site_eV": 0.36, "neighbours_there_Å": "O 2.24, O 2.26, O 2.27, O 2.42, La 3.12, La 3.52", "guest_moves_Å": 2.8, "film's_largest_move_Å": 2.2, "lesser_sites_passed": 2}, {"top_eV": 1.65, "neighbours_at_the_top_Å": "O 2.11, O 2.16, O 2.38, La 2.85, O 2.86", "next_site_eV": 1.59, "neighbours_there_Å": "O 2.14, O 2.22, O 2.23, O 2.30, La 2.83, La 2.86", "guest_moves_Å": 2.9, "film's_largest_move_Å": 1.0}], "film's_bonds_changed_at_the_end": {"broken": {"La–O": 10}, "made": {"La–O": 12}}, "lasting_change_in_the_film_eV": 0.13}}}, "doubts": ["Some of these results are doubtful; see the notes after them."], "notes_on_the_results": {"doubts": ["In cell 1 the guest leaves the film damaged, so a lower way probably exists, which may be a collective one."]}, "run_times": ["further relaxations at one charge, in r²SCAN at the searches' cutoff, in our DFT code, 2 runs (106 atoms): 2,983 to 3,969 s each on 8 vCPUs (AMD EPYC).", "a stretch of the search for hops, in r²SCAN at the searches' cutoff, in our DFT code, 8 runs (106 atoms): 2,715 to 8,923 s each on 8 vCPUs (AMD EPYC).", "searches for saddles and their ends with a learned potential, and not DFT, 2 runs (106 atoms): 224 to 234 s each on one shared H100.", "saddles from proposed paths, in r²SCAN at the searches' cutoff, in our DFT code (106 atoms): 4,168 s on 8 vCPUs (AMD EPYC).", "a stretch of the search for hops, in r²SCAN at the searches' cutoff, in our DFT code, 3 runs (106 atoms): 4 to 9,259 s each on 16 vCPUs (AMD EPYC, Intel Xeon).", "single points in r²SCAN, with the search for lower states, in our DFT code, 8 runs (105 to 106 atoms): 95 to 1,362 s each on 8 vCPUs (AMD EPYC, AMD EPYC 9755, Intel Xeon).", "single points in r²SCAN, then r²SCAN+rVV10, then PBEsol, with the search for lower states, in our DFT code, 6 runs (106 atoms): 103 to 490 s each on 8 vCPUs (AMD EPYC, AMD EPYC 9755, Intel Xeon).", "single points in HSE06, then DD-PBE0, with the search for lower states, in our DFT code, 3 runs (106 atoms): 16 to 22 s each on one H100.", "relaxations of the film with the guest taken out, in r²SCAN at the searches' cutoff, in our DFT code, 2 runs (105 atoms): 1,055 to 3,161 s each on 4 vCPUs (AMD EPYC, Intel Xeon).", "single point with r²SCAN, then the RPA, in our DFT code, 3 runs (106 atoms): 64 to 69 s each on one H100.", "single points in HSE06, then DD-PBE0, with the search for lower states, in our DFT code, 3 runs (106 atoms): 14 to 15 s each on one H200."]}